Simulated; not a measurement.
{"formula": "Cs2LiNpBr6", "space_group": "Fm-3m", "property": "magnetic ground state among collinear orders", "method": {"name": "r²SCAN+rVV10", "program": "dft", "known_error": "On compounds of Ce, Yb and the actinides in our tests, it told rightly whether a magnet has a net moment or is an antiferromagnet in 29 of 41, and gave moments to 30 of 43 that have no magnetic order."}, "notes": ["The moments are spins alone, and a site's is that within a sphere whose radius is about 0.4 of its atom's shortest bond.", "A partly filled 5f shell has several states in r²SCAN, and a calculation can end in one that is up to 0.1 eV per atom above the lowest, with another gap and another ranking of the magnetic orders.", "The moments on neptunium are the spins alone, without the orbital moment, which opposes the spin and is usually as large or larger. The real moments on neptunium, and their order, may be quite different, or they may vanish.", "r²SCAN puts the filled 5f levels of neptunium too high and the empty ones too low, so the real gap may be much wider than r²SCAN's, as it was by 1.5 to 2 eV in our tests of three dioxides."], "caution": "Some of these results are doubtful; see the notes after them.", "values": {"magnetic_order": "ferromagnetic", "kind_of_order_is_decided_in_this_method": false, "net_moment_μB_per_formula_unit": 4.0, "magnetisation_T": 0.14, "site_moments_μB": {"Np": 3.73}, "list_of_orders_from_another_structure_or_filling": [{"order": "spins opposed in half of the Np–Np pairs at 7.84 Å", "energy_meV_per_magnetic_atom": -681}, {"order": "spins opposed in 2/3 of the Np–Np pairs at 7.84 Å", "energy_meV_per_magnetic_atom": -0.1}, {"order": "parallel spins", "energy_meV_per_magnetic_atom": 0}]}, "structure": {"cell": {"a": 11.12}, "sites": [["Cs", "8c", 0.25, 0.25, 0.25], ["Li", "4a", 0, 0, 0], ["Np", "4b", 0.5, 0.5, 0.5], ["Br", "24e", 0.2425, 0, 0]], "relaxed_in": "r²SCAN+rVV10", "starting_structure": "a calculated one from the Alexandria database"}, "ground_state": {"method": "r²SCAN+rVV10", "program": "dft", "energy_above_hull_meV_per_atom": 8}, "notes_on_the_results": {"notes": ["By their coarse meshes of k-points, the list's energies can be several meV off.", "The magnetic order is undecided, since the lowest states are too close to rank with confidence. One of them has opposed spins and no net moment, and the values are for another.", "This is the lowest state found from three collinear starts. The list's distances and energies, per Np, are from rougher runs with fewer k-points, on the structure to which parallel spins first relaxed. With the two compared states relaxed and with the full k-points, the best other state lies 0.1 meV per Np higher.", "Parallel spins gain 690 meV per Np by a distortion that changes the crystal's symmetry, to which an opposed order led, and the comparison allows for that. Much of that gain may come from another filling of the f orbitals, and not from the atoms' moves.", "A distortion to a lower symmetry strains the crystal by up to 0.8% and shifts atoms by up to 0.02 Å, which is averaged out in the structure that is given.", "The list is from before parallel spins gained 690 meV per Np, so its differences hold much of that gain, and aren't couplings of the spins.", "Its bands and formation energy have no values with spin–orbit coupling, since the further runs for that didn't find the crystal's gap again, even without the coupling.", "The sizes of their spin moments in μB with the coupling, and in brackets without it, are: Np 3.61 (3.71), net 3.88 (4.00) per formula unit."]}}